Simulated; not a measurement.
{"formula": "SrCuV2O7", "space_group": "Pnma", "property": "band gap and magnetic moments under pressure", "method": {"name": "r²SCAN, from cells of slightly less and more volume with the shape and atoms relaxed, at 0 K", "program": "dft", "known_error": "In our tests of r²SCAN on nine mostly stiff crystals without moments, the gap's dE/d ln V was on average 1.0 eV from the measured one and its dE/dP 7 meV per GPa, though a soft crystal's error per GPa can be many times that, and those tests say nothing of a magnet's slopes."}, "notes": ["The remaining notes are on the crystal's structure and ground state.", "r²SCAN can choose the wrong magnetic order, or give one to a crystal that really has none."], "caution": "Some of these results are doubtful; see the notes after them.", "structure": {"cell": {"a": 14.441, "b": 5.453, "c": 7.409}, "sites": [["Sr", "4c", 0.2, 0.25, 0.1184], ["Cu", "4c", 0.1368, 0.25, 0.6116], ["V", "4c", 0.3887, 0.25, 0.8571], ["V", "4c", 0.4111, 0.25, 0.3865], ["O", "4c", 0.0247, 0.25, 0.1342], ["O", "4c", 0.3696, 0.25, 0.6175], ["O", "4c", 0.4945, 0.25, 0.9265], ["O", "8d", 0.1417, 0.0008, 0.7959], ["O", "8d", 0.1713, 0.4982, 0.4357]], "relaxed_in": "r²SCAN", "starting_structure": "a measured one from the Crystallography Open Database"}, "values": {"gap_slope_with_pressure_meV_per_GPa": 2.1, "gap_slope_with_log_volume_eV": -0.19, "least_direct_gap_slope_with_log_volume_eV": -0.66, "log_moment_slope_with_log_volume": 0.04, "hydrostatic_bulk_modulus_GPa": 86.7}, "ground_state": {"method": "r²SCAN", "program": "dft", "energy_above_hull_meV_per_atom": 7, "band_gap_eV": 1.41, "magnetic_order": "ferromagnetic", "kind_of_order_is_decided_in_this_method": false}, "notes_on_the_results": {"notes": ["With 2% less and more volume (steps of 0.02 in ln V), and the shape and atoms relaxed, in the same magnetic order, the pressure changes by +1.83 and −1.64 GPa, which is a bulk modulus of 86.7 GPa. Each 1% of volume changes a by 0.49%, b by 0.29% and c by 0.23%.", "The r²SCAN gap changes by +3 meV when squeezed and by −4 meV when stretched, so dE/d ln V is −0.19 eV and dE/dP is 2.1 meV per GPa.", "The least direct gap changes by +13 meV when squeezed and by −13 meV when stretched, so its dE/d ln V is −0.66 eV and its dE/dP is 7.6 meV per GPa.", "The integral of the spin density's size, which is 0.10 μB per atom, changes by −0.07% when squeezed and by +0.07% when stretched, so d ln m/d ln V is 0.04. The net moment doesn't change.", "Its elastic constants didn't settle whether the structure is mechanically stable, and these results are for it with its symmetry kept.", "A slope of under 1 eV in the volume is within the method's error, so even its sign is unsure.", "The remaining notes are on the crystal's structure and ground state.", "The magnetic order is undecided, since the lowest states are too close to rank with confidence.", "Without a U, the gap in r²SCAN of a compound with moments on an open d shell can be several times too narrow."]}, "run_times": {"this_property": ["r²SCAN relaxation in a fixed cell, 8 runs (44 atoms, 64 k-points, spin-polarised): from 1.7 min (3 steps) to 2.8 min (6 steps) on 16 vCPUs (AMD EPYC), summing to 17 min.", "r²SCAN single point with band energies, 3 runs (44 atoms, 64 k-points, bands at 31 k-points, spin-polarised): 70 to 74 s each on 16 vCPUs (AMD EPYC), summing to 3.6 min.", "Together these used 5.4 vCPU-hours."]}}